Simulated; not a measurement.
{"formula": "CaC4O4", "space_group": "I4_1/amd", "property": "electric field gradients and quadrupole couplings", "method": {"name": "r²SCAN", "program": "dft", "known_error": "In our tests on 74 crystals, 83 quadrupole couplings of various elements lay typically 10% from the measured ones, and within 25% four times in five, though small ones can be far off."}, "notes": ["The gradients are for atoms at rest. Vzz is the tensor's principal value of largest size. A coupling is the size of eQVzz/h, for the isotope's tabulated quadrupole moment Q (Stone, IAEA, INDC(NDS)-0833, 2021). A site's number counts its element's sites in the structure's order.", "The remaining notes are on the crystal's structure and ground state.", "The gap in r²SCAN is typically 20 to 30% too narrow, by our tests."], "caution": "Some of these results are doubtful; see the notes after them.", "values": {"sites": {"Ca": {"Vzz_1e21_V_per_m2": 3.51, "asymmetry": 0.0, "isotope": "43Ca", "quadrupole_coupling_size_MHz": 3.47, "highest_NQR_line_MHz": 0.743}, "C1": {"Vzz_1e21_V_per_m2": 3.08, "asymmetry": 0.13}, "C2": {"Vzz_1e21_V_per_m2": 2.51, "asymmetry": 0.95}, "O": {"Vzz_1e21_V_per_m2": -11.5, "asymmetry": 0.71, "Vzz_axis": "at 89° to its shortest bond (to C)", "isotope": "17O", "quadrupole_coupling_size_MHz": 7.09, "highest_NQR_line_MHz": 1.97}}}, "structure": {"origin_choice": 2, "cell": {"a": 6.9, "c": 10.211}, "sites": [["Ca", "4a", 0, 0.75, 0.125], ["C", "8e", 0, 0.25, 0.1749], ["C", "8e", 0, 0.25, 0.3159], ["O", "16h", 0, 0.0901, 0.1162]], "relaxed_in": "r²SCAN", "starting_structure": "a calculated one from the Materials Project"}, "ground_state": {"method": "r²SCAN", "program": "dft", "energy_above_hull_meV_per_atom": 352, "magnetic_order": "none"}, "notes_on_the_results": {"notes": ["By Löwdin's projections, O's p orbital along the axis of Vzz holds 1.80 electrons, and the two across it 1.51 each on average. These counts move charge from anions to cations, so they compare only between sites with like neighbours, and to about 0.03 electron. In our tests such counts followed large changes of a gradient, but not always those of about 10%.", "Where the asymmetry is near 1, Vzz's sign and axis say little."]}, "run_times": {"this_property": ["r²SCAN single point with electric field gradients (18 atoms, 200 k-points): 11 s on 4 vCPUs (AMD EPYC).", "r²SCAN single point (18 atoms, 200 k-points): 16 s on 4 vCPUs (AMD EPYC).", "Together these used 1.8 vCPU-minutes."]}}